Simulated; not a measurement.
{"formula": "Ba2LaMoO6", "space_group": "C2/m", "property": "electric field gradients and quadrupole couplings", "method": {"name": "r²SCAN+U (U = 2.7 eV on Mo)", "program": "dft", "known_error": "In our tests on 74 crystals, none a known magnet or with a U, 83 quadrupole couplings lay typically 10% from the measured ones, but small ones can be far off, and in four salts with nearly degenerate d orbitals Fe's Mössbauer splittings were mostly 1.6 to 3 times too large."}, "notes": ["The gradients are for atoms at rest. Vzz is the tensor's principal value of largest size. A coupling is the size of eQVzz/h, for the isotope's tabulated quadrupole moment Q (Stone, IAEA, INDC(NDS)-0833, 2021). A site's number counts its element's sites in the structure's order.", "The gradients are those of the magnetic state, whose order, uneven filling of the orbitals or slight distortion can give a site a gradient or an asymmetry that the structure's symmetry forbids. Where it makes a site's atoms differ, the largest is given. An NQR line leaves out the hyperfine field of that order, which would split it.", "The remaining notes are on the crystal's structure and ground state.", "The gap in r²SCAN+U may be too narrow, but a U on Mo or W can also open a gap in a crystal that is really a metal.", "r²SCAN+U can choose the wrong magnetic order, or give one to a crystal that really has none.", "A U can give moments to a compound with one d electron that really has none, as it does the metal SrVO₃, and VO₂, whose ions really pair."], "caution": "Some of these results are doubtful; see the notes after them.", "structure": {"cell": {"a": 10.435, "b": 6.107, "c": 6.168, "beta": 125.54}, "sites": [["Ba", "4i", 0.2471, 0, 0.7376], ["La", "2a", 0, 0, 0], ["Mo", "2d", 0, 0.5, 0.5], ["O", "4i", 0.2807, 0, 0.2126], ["O", "8j", 0.0385, 0.2666, 0.3105]], "relaxed_in": "r²SCAN+U (U = 2.7 eV on Mo)", "starting_structure": "a calculated one, made by putting other elements into a structure from the Materials Project or the Crystallography Open Database and relaxing it with the learned potential PET-OMat"}, "values": {"sites": {"Ba": {"Vzz_1e21_V_per_m2": -3.56, "asymmetry": 0.29, "isotope": "137Ba", "quadrupole_coupling_size_MHz": 20.3, "highest_NQR_line_MHz": 10.3}, "La": {"Vzz_1e21_V_per_m2": -6.92, "asymmetry": 0.78, "Vzz_axis": "at 44° to its shortest bond (to O)", "isotope": "139La", "quadrupole_coupling_size_MHz": 34.5, "highest_NQR_line_MHz": 6.9}, "Mo": {"Vzz_1e21_V_per_m2": 5.74, "asymmetry": 0.15, "isotope": "95Mo", "quadrupole_coupling_size_MHz": 3.05, "highest_NQR_line_MHz": 0.912}, "O1": {"Vzz_1e21_V_per_m2": -1.04, "asymmetry": 0.86, "isotope": "17O", "quadrupole_coupling_size_MHz": 0.646, "highest_NQR_line_MHz": 0.175}, "O2": {"Vzz_1e21_V_per_m2": -1.81, "asymmetry": 0.93, "isotope": "17O", "quadrupole_coupling_size_MHz": 1.12, "highest_NQR_line_MHz": 0.3}}}, "ground_state": {"method": "r²SCAN+U", "program": "dft", "energy_above_hull_meV_per_atom": 16, "magnetic_order": "antiferromagnetic"}, "notes_on_the_results": {"notes": ["Where the asymmetry is near 1, Vzz's sign and axis say little.", "The remaining notes are on the crystal's structure and ground state.", "The electrons with a U may settle in several states, and this is the lowest that a search found in this cell."]}, "run_times": {"this_property": ["r²SCAN+U single point with electric field gradients (20 atoms, 108 k-points, spin-polarised): 70 s on 16 vCPUs (AMD EPYC)."]}}